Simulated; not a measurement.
{"material": "amorphous SiO₂/largely crystalline HfO₂ with an oxide layer of 50% Hg and 50% Lu", "family": "dipole layers between amorphous silica and largely crystalline hafnia", "design": {"dopant": "Lu", "codopant": "Hg", "share": 50}, "added_cations_1e14_per_cm2": {"Hg": 3.63, "Lu": 3.63}, "method": "Learned potentials made this structure. NEP89 quenched the two films, and PET-MAD relaxed them, and then, with every mass set to 25 u, melted the middle of the stack at 5000 K, held it at 3200 K for 4.5 ps, cooled it to 1400 K in 9 ps and then to 100 K, and relaxed it. r²SCAN at 500 eV (PAW, Γ point, dipole correction) then relaxed it for up to 12 steps, towards 0.12 eV/Å. Atoms tagged 0 stayed where the potentials put them, and those tagged 2 moved as one body. The undoped stacks' and crystalline oxides' values were calculated beforehand in the DFT code, with the same PAW files. A threshold shift is the vacuum step of a blank, which is the same stack with a layer of HfO₂, less this stack's.", "check_against_measurements": "This method missed its check: for six elements, differences between mean shifts were 0.32 V off, where 0.25 was allowed and predicting no change gives 0.44. That supports a large change's direction, and not its size. The other quantities are unchecked. No measured shift was compared for Hg. No measured shift was compared for Lu.", "limits": "There is no silicon channel, gate metal or fixed charge, and the layer was put at the interface by hand. The potentials have no explicit long-range electrostatics. PET-MAD's energies favour large dipoles more than r²SCAN's do, so it probably exaggerates differences between layers. The slab's free faces can set its gap. The melt's height is fixed by an assumed volume for each oxide, which the added thickness mostly repeats.", "note": "This is one small glass. Its step scatters from glass to glass by 0.6 to 1.2 V, depending on the layer, so only the mean of many is a prediction. A state's shares are as the DFT code divides it among the atoms, and another division would give other shares.", "zero_of_the_shifts": "The blank only adds HfO₂ to HfO₂, which should shift nothing, yet its vacuum step lies 0.26 ± 0.05 V from that of the stack with no layer, for an unknown cause. So the zero of these shifts is unsure by about that much, and those from the blank were mostly more negative than the measured ones.", "r2SCAN": {"vacuum_step_hafnia_less_silica_eV": -3.154, "slab_gap_eV": 1.806, "highest_filled_state_shares": {"O": 0.93, "Si": 0.03, "Hf": 0.0, "Hg": 0.0, "Lu": 0.04}, "lowest_empty_state_shares": {"O": 0.92, "Si": 0.0, "Hf": 0.04, "Hg": 0.0, "Lu": 0.03}, "threshold_shift_V": 1.732, "largest_force_left_eV_per_angstrom": 1.508, "dopants": {"Hg": {"effective_coordination_number": 1.86, "oxygen_bond_angstrom": 2.135, "share_of_its_oxygens_on_Si": 0.5, "share_of_its_oxygens_on_Hf": 0.5}, "Lu": {"effective_coordination_number": 5.08, "oxygen_bond_angstrom": 2.179, "share_of_its_oxygens_on_Si": 0.14, "share_of_its_oxygens_on_Hf": 0.82}}, "Si_O_Si_bridges": 44, "oxygens_on_one_Si": 8, "O_O_bonds": 1}, "structure_from_the_learned_potentials": {"cell_angstrom": [10.5, 10.5, 29.0], "elements": "O O Si O O O O O O Si Si O Si Si Si O O O Si O O O Si O O O Si Si O O Si O O O Si O Si O O Si O O O O O Si O Si O Si Si O O Si Si Si O O O O O Si O O O O Si Si O O O O Hf Hf O Hf O O Hf O Hf O O Hf Hf O Hf O Hf O O O O O O Hf O O O O O Hf O Hf O O Hf Hf O O Hf O O O O O O O O O Hf O O O O Hf O O Hf Hf Hf O O Hf O Hf Hf O O O O O Hf O O O Hg O Lu O O Lu O Hg O O Hg Hg Lu Lu O O", "tags": "100001000111110101000100000111101001000111011101100111001001000100101010111212121111222121222211111122111121212122212122121122121111222222221122111111111111111111", "positions_angstrom": [[5.384, 4.499, 10.082], [2.27, 1.735, 8.321], [4.449, 5.534, 6.123], [8.019, 7.15, 5.131], [8.524, 3.012, 6.355], [10.362, 4.948, 10.437], [5.318, 6.712, 5.382], [0.569, 9.319, 8.571], [6.514, 10.289, 7.621], [3.029, 0.784, 9.518], [1.153, 7.573, 12.132], [4.834, 0.392, 12.6], [8.453, 1.694, 11.949], [8.997, 9.235, 12.657], [6.81, 8.898, 8.438], [1.61, 2.378, 19.205], [5.598, 1.404, 5.758], [8.34, 9.032, 9.012], [6.651, 0.181, 6.023], [6.735, 7.722, 7.329], [9.37, 0.597, 7.774], [6.54, 0.476, 15.307], [8.494, 4.187, 7.468], [1.124, 5.967, 8.246], [9.398, 8.479, 6.822], [2.342, 7.92, 7.1], [1.857, 1.486, 6.733], [9.363, 3.749, 10.105], [4.607, 1.099, 9.937], [1.506, 3.406, 12.709], [4.81, 3.883, 12.98], [7.057, 4.287, 8.168], [3.623, 4.972, 12.952], [2.818, 5.676, 6.029], [5.484, 4.293, 8.513], [9.461, 2.316, 10.815], [4.62, 2.615, 6.256], [8.17, 0.663, 5.586], [8.886, 5.684, 7.052], [6.546, 8.121, 11.272], [5.186, 2.619, 17.038], [8.064, 8.612, 11.533], [1.88, 10.378, 6.501], [2.49, 8.367, 12.382], [6.936, 1.458, 11.35], [1.105, 5.824, 9.878], [4.791, 5.529, 7.719], [2.142, 4.84, 12.306], [10.358, 8.374, 12.742], [1.972, 9.331, 7.735], [1.638, 6.504, 6.78], [6.711, 6.572, 10.869], [9.232, 0.302, 12.316], [6.572, 5.015, 11.058], [9.27, 1.555, 6.451], [6.573, 7.714, 5.709], [0.919, 7.293, 10.529], [0.367, 1.914, 6.174], [4.869, 4.063, 5.524], [4.608, 2.807, 11.81], [4.868, 2.918, 7.857], [9.285, 6.987, 6.169], [3.149, 9.836, 8.727], [7.95, 4.296, 10.687], [9.59, 3.572, 8.496], [6.321, 9.27, 5.236], [5.277, 1.382, 11.408], [9.541, 9.507, 8.078], [2.222, 0.691, 10.888], [3.066, 2.214, 5.936], [2.328, 5.072, 10.668], [0.346, 6.641, 5.778], [5.038, 9.725, 19.693], [8.403, 10.001, 19.725], [4.445, 8.072, 18.893], [3.16, 0.746, 22.332], [1.742, 7.958, 19.115], [8.409, 9.837, 21.853], [4.956, 4.585, 19.565], [6.658, 7.432, 23.867], [2.303, 9.915, 16.065], [6.912, 8.8, 19.211], [6.983, 3.792, 18.91], [3.11, 6.792, 18.048], [10.159, 5.993, 22.343], [3.155, 4.619, 23.817], [8.413, 3.329, 23.44], [4.919, 3.128, 14.366], [4.911, 8.58, 23.437], [8.467, 6.294, 18.202], [1.411, 7.109, 22.051], [4.908, 1.864, 22.046], [4.91, 7.112, 22.049], [3.157, 9.87, 23.8], [6.585, 5.877, 20.256], [8.412, 4.906, 19.67], [2.971, 1.387, 16.397], [1.255, 5.7, 17.967], [4.094, 10.005, 14.965], [9.905, 3.654, 19.029], [10.158, 7.432, 23.866], [3.16, 5.992, 22.343], [6.205, 4.676, 12.605], [1.3, 9.775, 19.705], [10.071, 8.016, 16.575], [10.206, 0.611, 20.209], [6.659, 5.996, 22.34], [4.846, 1.535, 15.487], [10.163, 2.179, 23.86], [5.781, 8.319, 12.666], [8.41, 8.583, 23.438], [1.249, 10.474, 17.827], [8.414, 4.588, 21.86], [1.414, 1.863, 22.041], [1.405, 9.835, 21.853], [6.663, 0.592, 20.277], [6.662, 9.875, 23.809], [8.418, 0.752, 18.163], [4.915, 9.836, 21.854], [10.164, 4.621, 23.818], [1.414, 4.402, 19.552], [3.16, 2.176, 23.867], [8.219, 9.206, 14.112], [3.14, 0.226, 20.108], [4.905, 4.585, 21.861], [4.909, 3.328, 23.442], [10.124, 1.956, 15.983], [6.66, 4.622, 23.811], [5.955, 9.184, 14.517], [10.357, 7.149, 18.336], [3.429, 1.994, 18.361], [3.157, 5.679, 20.207], [8.408, 7.112, 22.049], [10.161, 0.744, 22.333], [6.659, 2.182, 23.863], [1.41, 8.579, 23.438], [6.659, 0.746, 22.335], [3.162, 7.429, 23.869], [10.159, 9.873, 23.808], [8.411, 1.863, 22.047], [4.83, 2.591, 19.677], [4.884, 0.343, 18.106], [1.412, 3.328, 23.439], [1.41, 4.584, 21.858], [3.169, 4.034, 18.409], [2.753, 7.996, 16.534], [8.983, 0.372, 15.252], [5.99, 8.748, 9.841], [2.748, 10.339, 12.729], [6.296, 7.936, 15.928], [4.927, 5.778, 17.898], [10.332, 1.759, 18.157], [10.266, 5.878, 20.225], [0.658, 2.624, 14.349], [9.894, 8.69, 19.536], [8.457, 2.568, 13.308], [8.55, 4.579, 13.941], [9.268, 6.7, 15.208], [6.451, 7.216, 17.892], [6.537, 1.836, 18.433], [1.212, 6.084, 12.845], [1.405, 10.443, 14.429]]}, "structure_after_r2SCAN": {"cell_angstrom": [10.5, 10.5, 29.0], "elements": "O O Si O O O O O O Si Si O Si Si Si O O O Si O O O Si O O O Si Si O O Si O O O Si O Si O O Si O O O O O Si O Si O Si Si O O Si Si Si O O O O O Si O O O O Si Si O O O O Hf Hf O Hf O O Hf O Hf O O Hf Hf O Hf O Hf O O O O O O Hf O O O O O Hf O Hf O O Hf Hf O O Hf O O O O O O O O O Hf O O O O Hf O O Hf Hf Hf O O Hf O Hf Hf O O O O O Hf O O O Hg O Lu O O Lu O Hg O O Hg Hg Lu Lu O O", "tags": "100001000111110101000100000111101001000111011101100111001001000100101010111212121111222121222211111122111121212122212122121122121111222222221122111111111111111111", "positions_angstrom": [[5.413, 4.425, 10.085], [2.27, 1.735, 8.321], [4.449, 5.534, 6.123], [8.019, 7.15, 5.131], [8.524, 3.012, 6.355], [10.513, 4.796, 10.467], [5.318, 6.712, 5.382], [0.569, 9.319, 8.571], [6.514, 10.289, 7.621], [3.037, 0.792, 9.471], [0.995, 7.58, 12.108], [4.925, 0.496, 12.647], [8.409, 1.681, 11.899], [8.836, 9.204, 12.656], [6.81, 8.898, 8.438], [1.864, 2.843, 18.884], [5.598, 1.404, 5.758], [8.338, 9.032, 9.019], [6.651, 0.181, 6.023], [6.735, 7.722, 7.329], [9.37, 0.597, 7.774], [6.452, 0.42, 15.33], [8.494, 4.187, 7.468], [1.124, 5.967, 8.246], [9.398, 8.479, 6.822], [2.342, 7.92, 7.1], [1.857, 1.486, 6.733], [9.39, 3.73, 10.099], [4.569, 1.128, 9.97], [1.583, 3.48, 12.643], [4.826, 3.975, 12.949], [7.057, 4.287, 8.168], [3.646, 5.075, 12.999], [2.818, 5.676, 6.029], [5.484, 4.293, 8.513], [9.462, 2.298, 10.825], [4.62, 2.615, 6.256], [8.17, 0.663, 5.586], [8.886, 5.684, 7.052], [6.442, 8.091, 11.207], [5.048, 2.466, 16.918], [7.957, 8.552, 11.509], [1.88, 10.378, 6.501], [2.331, 8.411, 12.253], [6.903, 1.583, 11.262], [1.104, 5.839, 9.872], [4.791, 5.529, 7.719], [2.184, 4.95, 12.303], [10.202, 8.327, 12.796], [1.972, 9.331, 7.735], [1.638, 6.504, 6.78], [6.635, 6.579, 10.688], [9.091, 0.254, 12.282], [6.597, 5.037, 10.999], [9.27, 1.555, 6.451], [6.573, 7.714, 5.709], [0.68, 7.27, 10.531], [0.367, 1.914, 6.174], [4.869, 4.063, 5.524], [4.535, 2.878, 11.818], [4.868, 2.918, 7.857], [9.285, 6.987, 6.169], [3.149, 9.836, 8.727], [8.028, 4.381, 10.71], [9.59, 3.572, 8.496], [6.321, 9.27, 5.236], [5.262, 1.485, 11.412], [9.541, 9.507, 8.078], [2.243, 0.714, 10.866], [3.066, 2.214, 5.936], [2.416, 5.276, 10.693], [0.346, 6.641, 5.778], [5.044, 9.667, 19.618], [8.344, 10.098, 19.597], [4.454, 7.963, 18.886], [3.082, 0.841, 22.22], [1.668, 8.041, 19.025], [8.331, 9.932, 21.742], [4.886, 4.57, 19.557], [6.58, 7.528, 23.755], [2.211, 10.004, 15.868], [6.901, 8.844, 18.991], [6.918, 3.85, 18.733], [2.975, 6.948, 17.896], [10.081, 6.088, 22.232], [3.077, 4.714, 23.705], [8.335, 3.424, 23.328], [5.022, 3.235, 14.34], [4.833, 8.675, 23.326], [8.381, 6.345, 18.118], [1.333, 7.204, 21.939], [4.83, 1.959, 21.935], [4.832, 7.207, 21.937], [3.079, 9.965, 23.688], [6.467, 5.887, 20.121], [8.307, 4.937, 19.562], [2.927, 1.415, 16.155], [1.164, 5.829, 17.889], [4.026, 9.993, 14.832], [9.854, 3.654, 19.115], [10.08, 7.527, 23.754], [3.082, 6.088, 22.232], [6.221, 4.749, 12.554], [1.244, 9.847, 19.619], [10.119, 8.088, 16.405], [10.202, 0.752, 20.059], [6.58, 6.091, 22.229], [4.776, 1.539, 15.235], [10.085, 2.274, 23.748], [5.637, 8.23, 12.599], [8.332, 8.678, 23.326], [1.386, 10.739, 17.818], [8.336, 4.683, 21.749], [1.336, 1.958, 21.93], [1.327, 9.93, 21.741], [6.599, 0.629, 20.141], [6.584, 9.97, 23.698], [8.416, 0.864, 18.039], [4.837, 9.931, 21.742], [10.086, 4.716, 23.706], [1.193, 4.726, 19.59], [3.081, 2.271, 23.755], [8.007, 9.188, 14.051], [3.092, 0.314, 19.981], [4.827, 4.68, 21.749], [4.831, 3.424, 23.33], [10.196, 2.024, 15.873], [6.582, 4.717, 23.7], [5.895, 9.064, 14.42], [10.219, 7.273, 18.138], [3.479, 1.711, 18.147], [3.035, 5.636, 20.064], [8.33, 7.207, 21.937], [10.083, 0.839, 22.222], [6.581, 2.277, 23.751], [1.332, 8.674, 23.326], [6.581, 0.842, 22.223], [3.084, 7.524, 23.758], [10.081, 9.968, 23.697], [8.333, 1.958, 21.935], [4.756, 2.624, 19.501], [4.847, 0.204, 18.011], [1.334, 3.423, 23.328], [1.332, 4.679, 21.746], [2.872, 3.806, 18.14], [2.708, 8.117, 16.434], [8.486, 0.845, 15.18], [5.929, 8.808, 9.812], [2.83, 10.316, 12.686], [6.078, 7.788, 15.851], [4.547, 5.556, 17.792], [10.307, 1.863, 17.99], [10.164, 5.996, 20.118], [0.694, 2.703, 14.242], [9.843, 8.814, 19.365], [8.392, 2.531, 13.295], [8.589, 4.627, 13.74], [9.312, 6.735, 15.011], [6.298, 7.144, 17.803], [6.498, 1.868, 18.276], [1.184, 6.128, 12.875], [1.358, 10.496, 14.245]]}, "run_times": ["melt and quench of 2 cells with the learned potential PET-MAD, 64 runs (162 atoms): 2,402 to 5,779 s each on 4 vCPUs (AMD EPYC, Intel Xeon).", "r²SCAN relaxation, 122 runs (162 atoms): 155 to 1,559 s each on 16 vCPUs (AMD EPYC, Intel Xeon).", "HSE06 single point, 3 runs (162 atoms): 502 to 911 s each on 16 vCPUs (AMD EPYC, Intel Xeon)."]}